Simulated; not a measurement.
{"formula": "CrVS3", "space_group": "P2_1/m", "property": "orbital make-up of the electronic states", "method": {"name": "r²SCAN, with Löwdin's projections of the states", "program": "our DFT code", "known_error": "In our tests on 61 crystals, our DFT code and VASP agreed within 0.05 eV on a centre and 1 point on a share nine times in ten, but another choice of orbitals often changes a share by 10 to 60% of itself, and typically moves a centre by 0.1 eV, or by 0.3 for an early metal's d and 0.7 for a metal's p."}, "notes": ["Our DFT code projects the states on free atoms' orbitals, made orthogonal by Löwdin's method, and our own script averages over energy, so counts and shares are approximate.", "A shell's centre is the mean energy of the middle 80% of its filled states, over all its element's atoms, and its marks are the means around their 10% and 90% points. Its count includes its share of the bonds, so a formally empty shell has one too.", "Energies are from the valence-band top, and states are counted down to −17 eV. A shell may have gaps between its marks, so its centre is a mean and needn't be a level. Weight in a distant band can pull a mark far out, and the centre too.", "The shares of the highest filled and the lowest empty state are means over any states that are degenerate with them. Those within 0.3 eV can differ, since a flatter band nearby can outweigh that state.", "The rest of the states lies in shells that aren't named, such as most elements' outer s, or in no orbital, as between the atoms. Most metals' empty p shells aren't projected on, so their neighbours' counts and shares take in part of that weight.", "The remaining notes are on the crystal's structure and ground state.", "r²SCAN can choose the wrong magnetic order, or give one to a crystal that really has none."], "caution": "The crystal's structure or ground state is in some doubt; see the notes after the results.", "structure": {"cell": {"a": 6.064, "b": 3.474, "c": 8.559, "beta": 104.83}, "sites": [["Cr", "2e", 0.2362, 0.25, 0.4884], ["V", "2e", 0.3805, 0.25, 0.8586], ["S", "2e", 0.5352, 0.25, 0.3413], ["S", "2e", 0.7523, 0.25, 1.0028], ["S", "2e", 0.9859, 0.25, 0.6616]], "relaxed_in": "r²SCAN", "starting_structure": "a calculated one from the Alexandria database"}, "values": {"filled_shells": {"Cr 3d": {"electrons_per_atom": 4.7, "centre_eV": -2.86, "lower_mark_eV": -6.2, "upper_mark_eV": -1.3}, "V 3d": {"electrons_per_atom": 3.7, "centre_eV": -2.17, "lower_mark_eV": -5.7, "upper_mark_eV": -0.3}, "S 3p": {"electrons_per_atom": 4.6, "centre_eV": -3.67, "lower_mark_eV": -5.7, "upper_mark_eV": -1.7}}, "shares_within_0.3_eV_of_the_valence_band_top_percent": {"V 3d": 78, "S 3p": 17, "Cr 3d": 2, "the rest": 3}, "shares_within_0.3_eV_of_the_conduction_band_bottom_percent": {"V 3d": 59, "Cr 3d": 21, "S 3p": 16, "the rest": 4}, "shares_of_the_highest_filled_state_percent": {"V 3d": 70, "S 3p": 25, "Cr 3d": 1, "the rest": 4}, "shares_of_the_lowest_empty_state_percent": {"V 3d": 38, "Cr 3d": 30, "S 3p": 25, "the rest": 7}}, "ground_state": {"method": "r²SCAN", "program": "our DFT code", "energy_above_hull_meV_per_atom": 11, "magnetic_order": "antiferromagnetic"}, "notes_on_the_results": {"notes": ["The remaining notes are on the crystal's structure and ground state.", "Without a U, the gap in r²SCAN of a compound with moments on an open d shell can be several times too narrow."]}, "run_times": {"this_property": ["Our DFT code, r²SCAN single point with density of states (20 atoms, 108 k-points, 560-point k-mesh for the density of states, spin-polarised): 65 s on 16 vCPUs (AMD EPYC)."]}}